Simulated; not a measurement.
{"formula": "SrPd6As4", "space_group": "P-6m2", "property": "optical response and colour of a metal", "method": {"name": "r²SCAN", "program": "dft", "known_error": "In our tests on 21 metals, its reflectance near 633 nm missed the measured one by 4 percentage points in the median, but by 19 to 28 in copper, TiN and AuAl₂, and in an earlier test by 38 in VN."}, "notes": ["The spectrum is that of independent particles, without local fields or spin–orbit coupling. The free electrons' damping isn't calculated, but taken as 0.1 eV. The transitions between bands are smeared by 0.1 eV, and their lifetimes, which would smooth peaks and dips, are left out.", "A reflectance is a flat surface's at normal incidence, and the colour is that of its mirror reflection in daylight. They and ε are means over polarisations. The film is free-standing and has that mean ε, and the sunlight is AM1.5G. The sphere is far smaller than the wavelength, and a value for a range is a mean over photon energy. The dip is the lowest clear local minimum from 390 to 750 nm, and its place is only rough.", "The lowest plasmon is taken as the first energy at which ε₁ rises through zero with an ε₂ under 2, or under 5 if that zero is sharp. The strongest peak of energy loss can lie far higher. Over 8 eV ε₁ often grazes zero, so the plasmon can be many eV wide, and another zero could have counted. Its energy hasn't been tested against measurement."], "structure": {"cell": {"a": 7.365, "c": 4.047}, "sites": [["Sr", "1a", 0, 0, 0], ["Pd", "3j", 0.5373, 0.4627, 0], ["Pd", "3k", 0.2012, 0.7988, 0.5], ["As", "1c", "1/3", "2/3", 0], ["As", "3k", 0.8113, 0.1887, 0.5]], "relaxed_in": "r²SCAN", "starting_structure": "a calculated one from the Alexandria database"}, "values": {"unscreened_plasma_energy_of_free_electrons_eV": 3.63, "least_unscreened_plasma_energy_over_polarisations_eV": 3.29, "polarisation_of_plasmon_and_onset": "along c", "lowest_plasmon_eV": 15.68, "interband_onset_eV": null, "reflectance_percent": {"450 nm": 40, "550 nm": 47, "633 nm": 55, "650 nm": 56}, "permittivity_at_633_nm": {"ε1": -5.0, "ε2": 12}, "dip_in_reflectance": {"wavelength_nm": 470, "reflectance_percent": 39}, "interband_ε2": {"0.5 eV": 98, "0.75 eV": 51, "1 eV": 37, "1.25 eV": 27, "1.5 eV": 20, "2 eV": 12, "3 eV": 11, "5 eV": 7.1}, "plasmonic_quality_−ε1/ε2_at_633_nm": 0.4, "colour_CIELAB": {"L*": 75, "a*": 5, "b*": 8, "C*": 9}, "sunlight_absorbed_by_an_opaque_piece_percent": 41, "daylight_through_a_10_nm_film_percent": 39, "width_of_hyperbolic_range_eV": 0.0, "absorption_of_a_small_sphere_in_water_um2_per_um3": {"400 to 700 nm": 22, "700 to 1350 nm": 6.1}, "mean_interband_ε2_from_800_to_2500_nm": 42}, "ground_state": {"method": "r²SCAN", "program": "dft", "energy_above_hull_meV_per_atom": 50, "magnetic_order": "none"}, "notes_on_the_results": {"notes": ["The free electrons' plasma energy is 3.63 eV (3.3 across c and 4.2 along c). The plasmon is given for light polarised along c, where the crystal conducts best. That polarisation's ε₁ first rises through zero at 2.08 eV, but with an ε₂ of 8.5 that is too damped to count as a plasmon. The lowest zero that is sharp, or has little loss, is the plasmon at 15.68 eV.", "For light polarised along c, the ε₂ of the transitions between bands is already over 1 at 0.3 eV, the lowest energy that is looked at, so no onset is given. A clear window, in which it stays under 1 just above the plasmon, is looked for only where the plasmon lies under 5 eV.", "At 633 nm, by axis, ε is −6.5 + 14i across c and −2.0 + 8.7i along c. Depending on the polarisation, it reflects 59% across c and 45% along c, a contrast of 14 points.", "The absorption of a small sphere of it in water has no strong, clear peak between 0.5 and 5 eV, but rises to 60 μm² per μm³ by 5 eV. The sphere's plasmon needs ε₁ near −3.5 and a small ε₂.", "From 2.89 eV to 3.65 eV, ε₁ is negative for one polarisation and positive for another, and that is the widest of several such stretches. But to count as hyperbolic it has to be larger in size than ε₂ in both, and no such range is 0.05 eV wide. Within that stretch it comes nearest at 3.04 eV, where ε is −1.2 + 10i across c and 1.9 + 9.8i along c."]}, "run_times": {"this_property": ["r²SCAN single point with independent-particle optics (11 atoms, 396 k-points, 183 bands, k·p interpolation between the k-points): 2.1 min on 4 vCPUs (AMD EPYC)."]}}